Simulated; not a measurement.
{"material": "AlN with Er on 33.3% of the cation sites, stress-free", "series": ["AlN with 16 X on cation sites, in a cell of 48 formula units, stress-free: the element X changes", "AlN with n Er on cation sites, in a cell of 48 formula units, stress-free: the number n changes"], "method": "Plane-wave PAW DFT in our DFT code, with static nuclei, in a neutral periodic cell of 48 formula units, Al32Er16N48. Structures were searched with the learned potential PET-MAD, which also proposed the steps, and relaxed on r²SCAN+rVV10's forces at the k-point (¼, ¼, ¼). Values in r²SCAN, PBEsol and LDA are each relaxed again in that functional, on its own lattice, and HSE06's are single points on the r²SCAN+rVV10 structures. Energies, gaps and charges are taken on four k-points that include Γ, after a search for lower electronic states, which also tries spin in the main method, and in the others if the gap is narrow. A gap is between the last filled and the first empty level there, a defect's included. The smooth cutoff is centred at 570 eV, or 510 eV in HSE06. The cell's size and c/a are free, and it keeps its hexagonal shape. The cations are in one fixed quasi-random arrangement. The 4f shell of Er is held in the core. Coordinations are Hoppe's effective ones, with their weighted bond lengths. The dopants' and vacancies' sites aren't searched again in the reversed state, so it can differ in energy. Uniform reversal is a climbing elastic band on which the columns of atoms along c are held in step. The atoms are otherwise free. A barrier is its top over the starting state. That top wasn't tested for a second unstable direction, so a lower way may lie beside it. The polarisation is half the charge that a reversal moves along c, by Berry phases. Those phases, and the images' and the reversed state's energies, are at (¼, ¼, ¼). The steepest slope is the field along c at which the band's own path would run downhill throughout. Nothing is relaxed in a field, so it only estimates the intrinsic coercive field. Real films switch by nuclei and moving walls, at lower fields. The free path holds no atoms, and its barrier depends on the cell's size. It was searched with PET-MAD, on which its way between the saddles rests. The other methods have only the saddle that is highest in the main one.", "known_errors": ["The checks against measurements give mean differences, for r²SCAN+rVV10 unless another method is named. Our marks were set beforehand. A value's is in brackets, and changes between compositions or stresses have to be within 50% of their size, with 80% going the right way.", "The polarisation, against the remanent one of AlScN, AlBN, AlYN, AlGdN, GaScN and ZnMgO films: 7% off on 15 values (mark 10%); the changes are 37% off; 6 of 6 go the right way. This met our marks.", "The steepest slope of a uniform reversal's energy against its polarisation, in stress-free cells, against alloy films' coercive fields: 4.0 times as large on 9 values (mark 50%). This missed our marks. In clamped AlScN it's 6 times. Films switch by nuclei and moving walls.", "That slope's relative changes, against those of coercive fields: the changes are 39% off; 12 of 14 go the right way. This met our marks.", "Barriers have no measured values. Other dopants weren't checked, nor the effects of vacancies.", "VASP's r²SCAN+rVV10 differs by 1% on 6 barriers (of 228 meV per formula unit on average).", "In undoped crystals, on 24 barriers (of 409 meV per formula unit on average), the differences from the RPA are 3% for r²SCAN+rVV10, 4% for r²SCAN, 8% for PBEsol, 4% for LDA and 2% for HSE06.", "The free path is searched twice, the second time harder, and the lower sound one is kept. ", "Our DFT code warns that the Berry phases' mesh is coarse, but 2×2×4 k-points changed 7 polarisations by 0.2% at most.", "Another quasi-random arrangement of the dopants changed 12 uniform barriers by 4% on average, and 19 meV per formula unit at most."], "starting_state": {"r²SCAN+rVV10": {"a_A": 3.332, "c_A": 5.153, "c_over_a": 1.546, "mean_u": 0.3922, "least_and_most_buckling_of_a_column_A": [0.27, 0.73], "volume_per_cation_site_A3": 24.78, "by_element": {"Al": {"coordination": 3.9, "bond_A": 1.92, "bader_charge_e": 2.48}, "Er": {"coordination": 4.0, "bond_A": 2.207, "bader_charge_e": 1.89}, "N": {"coordination": 3.5, "bond_A": 1.965, "bader_charge_e": -2.29}}}, "gap_eV": {"r²SCAN+rVV10": 3.31, "HSE06": 4.03}}, "uniform_reversal": {"by the layered hexagonal structure": {"motion": "Each buckled layer flattens, and buckles the other way.", "barrier_meV_per_formula_unit": {"r²SCAN+rVV10": 202.2, "r²SCAN": 209.9, "PBEsol": 162.7, "LDA": 162.2, "HSE06": 201.0}, "polarisation_uC_per_cm2": {"r²SCAN+rVV10": 107.5, "r²SCAN": 107.7, "PBEsol": 106.3, "LDA": 107.7}, "steepest_slope_as_a_field_there_and_back_MV_per_cm": {"r²SCAN+rVV10": [23.0, 24.1], "r²SCAN": [23.9, 24.9], "PBEsol": [18.9, 19.3], "LDA": [19.2, 19.3]}, "reversed_state's_energy_meV_per_formula_unit": {"r²SCAN+rVV10": 1.9, "r²SCAN": 2.0, "PBEsol": 1.8, "LDA": 1.8}, "r²SCAN+rVV10": {"anions'_mean_travel_against_the_cations_A": 1.109, "effective_charge_of_an_anion_over_that_travel_e": -3.0, "images": {"charge_switched_uC_per_cm2": [0.0, 6.5, 15.6, 28.9, 49.2, 77.5, 111.1, 142.1, 167.9, 186.8, 199.6, 208.6, 215.0], "energy_meV_per_formula_unit": [0.0, 9.1, 38.5, 84.7, 138.0, 183.5, 201.6, 185.0, 141.1, 87.1, 40.0, 11.1, 1.9], "largest_force_left_eV_per_A": 0.06}}, "top": {"r²SCAN+rVV10": {"a_A": 3.506, "c_A": 4.525, "c_over_a": 1.291, "mean_u": 0.5032, "least_and_most_buckling_of_a_column_A": [-0.03, 0.02], "volume_per_cation_site_A3": 24.09, "by_element": {"Al": {"coordination": 4.0, "bond_A": 1.963, "bader_charge_e": 2.49}, "Er": {"coordination": 4.7, "bond_A": 2.232, "bader_charge_e": 1.89}, "N": {"coordination": 3.9, "bond_A": 2.02, "bader_charge_e": -2.29}}}, "gap_eV": {"r²SCAN+rVV10": 1.83, "HSE06": 2.53}}}}, "lowest_free_path_found": {"search": "PET-MAD relaxed 10 paths, towards 1 reversed state. The one that was kept, by its r²SCAN+rVV10 top, began as the route by the layered hexagonal structure, taken by single columns. It has 13 high summits in PET-MAD, of which r²SCAN+rVV10 refined 2.", "barrier_meV_per_formula_unit": {"r²SCAN+rVV10": 40.5, "r²SCAN": 35.1, "PBEsol": 41.9, "LDA": 45.9, "HSE06": 30.7}, "PET-MAD": {"deepest_well_on_the_way_under_both_polar_states_meV_per_formula_unit": 11}, "r²SCAN+rVV10": {"barrier_eV_per_cell": 1.94, "barrier_over_the_lowest_uniform_one": 0.2, "columns_at_the_top": {"under a fifth of the way": 7, "on their way": 2, "over four fifths of the way": 15}}, "top": {"r²SCAN+rVV10": {"a_A": 3.326, "c_A": 5.28, "c_over_a": 1.588, "mean_u": 0.5398, "least_and_most_buckling_of_a_column_A": [-0.8, 0.74], "volume_per_cation_site_A3": 25.29, "by_element": {"Al": {"coordination": 3.9, "bond_A": 1.91, "bader_charge_e": 2.48}, "Er": {"coordination": 4.1, "bond_A": 2.223, "bader_charge_e": 1.91}, "N": {"coordination": 3.4, "bond_A": 1.954, "bader_charge_e": -2.29}}}, "gap_eV": {"r²SCAN+rVV10": 3.08, "HSE06": 3.79}}}, "changes": {"from": "AlN, stress-free", "the barrier to uniform reversal by the layered hexagonal structure, in meV per formula unit": {"r²SCAN+rVV10": -24.0, "r²SCAN": -24.9, "PBEsol": -31.8, "LDA": -31.9, "HSE06": -22.6, "methods_agree_on_the_sign": "yes"}, "the barrier on the lowest free path found, in meV per formula unit": {"r²SCAN+rVV10": -54.5, "r²SCAN": -56.3, "PBEsol": -50.6, "LDA": -50.1, "HSE06": -61.3, "methods_agree_on_the_sign": "yes"}, "the polarisation that reverses by the layered hexagonal structure, in μC/cm²": {"r²SCAN+rVV10": -27.5, "r²SCAN": -27.0, "PBEsol": -27.5, "LDA": -28.3, "methods_agree_on_the_sign": "yes"}}, "r²SCAN+rVV10_structure_at_the_top_by_the_layered_hexagonal_structure": {"cell_A": [[10.518, 0.0, 0.0], [0.0, 12.145, 0.0], [0.0, 0.0, 9.051]], "fractional_positions": {"Al": "0.9969 0.0213 0.9751; 0.1578 0.2475 0.9687; 0.9946 0.1616 0.2380; 0.9922 0.0098 0.4700; 0.1541 0.2481 0.4749; 0.9930 0.1697 0.7068; 0.1539 0.4108 0.7139; 0.9902 0.6736 0.2296; 0.1254 0.9190 0.2260; 0.9882 0.4993 0.4797; 0.9864 0.6697 0.7106; 0.1538 0.9261 0.7185; 0.3328 0.1706 0.2278; 0.5059 0.4105 0.2319; 0.5092 0.2465 0.4667; 0.3381 0.4909 0.9711; 0.5089 0.7383 0.9522; 0.5181 0.9215 0.2285; 0.5143 0.7514 0.4900; 0.5134 0.9074 0.7170; 0.8369 0.2481 0.9626; 0.6766 0.1587 0.2465; 0.6738 0.9960 0.4811; 0.8340 0.2459 0.4805; 0.6766 0.1620 0.7019; 0.8326 0.4125 0.7103; 0.6647 0.4986 0.9658; 0.8356 0.9238 0.2424; 0.6741 0.4981 0.4787; 0.8313 0.7542 0.4809; 0.6771 0.6653 0.7120; 0.8420 0.9240 0.7036", "Er": "0.1601 0.4076 0.2227; 0.9947 0.4956 0.9586; 0.1594 0.7607 0.9721; 0.1538 0.7558 0.4710; 0.3353 0.9947 0.9837; 0.5095 0.2494 0.9879; 0.3394 0.9985 0.4627; 0.3265 0.1689 0.7196; 0.5126 0.4128 0.7212; 0.3416 0.6707 0.2193; 0.3341 0.4884 0.4726; 0.3316 0.6685 0.7235; 0.6749 0.0017 0.9680; 0.8268 0.4071 0.2278; 0.8265 0.7625 0.9641; 0.6701 0.6686 0.2298", "N": "0.9818 0.0089 0.2356; 0.1586 0.2260 0.2345; 0.9946 0.1670 0.4793; 0.1408 0.4078 0.4794; 0.0018 0.0089 0.7134; 0.1415 0.2554 0.7145; 0.9969 0.1771 0.9696; 0.1784 0.4048 0.9642; 0.9921 0.5210 0.2342; 0.1430 0.7581 0.2230; 0.9768 0.6582 0.4882; 0.1451 0.9342 0.4438; 0.9951 0.4993 0.7100; 0.1409 0.7692 0.7208; 0.9921 0.6681 0.9585; 0.1422 0.9389 0.0049; 0.3766 0.0157 0.2248; 0.5084 0.2467 0.2403; 0.3315 0.1880 0.4659; 0.5226 0.4057 0.4694; 0.3251 0.9798 0.7224; 0.5216 0.2338 0.7137; 0.3151 0.1766 0.9843; 0.5050 0.4289 0.9792; 0.3479 0.4844 0.2185; 0.5068 0.7723 0.2300; 0.3504 0.6748 0.4749; 0.5250 0.9075 0.4953; 0.3157 0.4850 0.7282; 0.5221 0.7474 0.7164; 0.3488 0.6558 0.9709; 0.5089 0.8900 0.9547; 0.6746 0.9976 0.2420; 0.8356 0.2290 0.2402; 0.6705 0.1602 0.4717; 0.8318 0.4113 0.4838; 0.6778 0.0020 0.7100; 0.8320 0.2475 0.7063; 0.6910 0.1736 0.9799; 0.8120 0.4039 0.9578; 0.6517 0.4919 0.2345; 0.8485 0.7681 0.2404; 0.6724 0.6650 0.4834; 0.8381 0.9201 0.4825; 0.6894 0.5090 0.7125; 0.8306 0.7588 0.7085; 0.6568 0.6524 0.9607; 0.8579 0.9351 0.9681"}}, "run_times": ["one route's r²SCAN+rVV10 relaxations and elastic bands in our DFT code, with starts and steps from PET-MAD (96 atoms): 975 s on 4 vCPUs (AMD EPYC).", "a search for paths with PET-MAD, and its r²SCAN+rVV10 saddles in our DFT code (96 atoms): 2,419 s on 8 vCPUs (AMD EPYC).", "a search for paths with PET-MAD, and its r²SCAN+rVV10 saddles in our DFT code (96 atoms): 4,881 s on 16 vCPUs (AMD EPYC).", "r²SCAN+rVV10 single points in our DFT code, with a search for lower electronic states and Bader charges (96 atoms): 467 s on 8 vCPUs (AMD EPYC).", "the phases, bands and saddle relaxed again in r²SCAN, in our DFT code, with steps from PET-MAD (96 atoms): 638 s on 4 vCPUs (AMD EPYC).", "r²SCAN single points in our DFT code, with a search for lower electronic states (96 atoms): 179 s on 8 vCPUs (AMD EPYC).", "the phases, bands and saddle relaxed again in PBEsol, in our DFT code, with steps from PET-MAD (96 atoms): 699 s on 4 vCPUs (AMD EPYC).", "PBEsol single points in our DFT code, with a search for lower electronic states (96 atoms): 132 s on 8 vCPUs (AMD EPYC).", "the phases, bands and saddle relaxed again in LDA, in our DFT code, with steps from PET-MAD (96 atoms): 885 s on 4 vCPUs (AMD EPYC).", "LDA single points in our DFT code, with a search for lower electronic states (96 atoms): 116 s on 8 vCPUs (AMD EPYC).", "HSE06 single points in our DFT code, with a search for lower electronic states (96 atoms): 40 s on one H200.", "r²SCAN+rVV10 single points in our DFT code, with a search for lower electronic states and Berry phases (96 atoms): 274 s on 8 vCPUs (AMD EPYC).", "r²SCAN single points in our DFT code, with a search for lower electronic states and Berry phases (96 atoms): 254 s on 8 vCPUs (AMD EPYC).", "PBEsol single points in our DFT code, with a search for lower electronic states and Berry phases (96 atoms): 169 s on 8 vCPUs (AMD EPYC).", "LDA single points in our DFT code, with a search for lower electronic states and Berry phases (96 atoms): 178 s on 8 vCPUs (AMD EPYC)."]}